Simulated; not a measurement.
{"formula": "VFe4Ga", "space_group": "Cmmm", "property": "band gap", "method": {"name": "HSE06, without phonons or spin–orbit coupling", "program": "dft", "known_error": "In our tests HSE06 closed several narrow gaps, of up to 0.3 eV, and an optical one of 0.75 eV. A zero can also be false where the real crystal has a lower symmetry."}, "notes": ["The remaining notes are on the crystal's structure and ground state.", "r²SCAN puts the magnetic metals Cr, Fe and Co too low in energy beside many of their compounds, so one that has been made can seem unstable, most of all where that element is among its competing phases.", "r²SCAN can give a metal moments that are too large, or that the real one lacks, and can choose the wrong order."], "structure": {"cell": {"a": 4.138, "b": 8.538, "c": 4.184}, "sites": [["V", "2a", 0, 0, 0], ["Fe", "4i", 0, 0.3297, 0], ["Fe", "4j", 0, 0.174, 0.5], ["Ga", "2c", 0.5, 0, 0.5]], "relaxed_in": "r²SCAN", "starting_structure": "a calculated one from the Alexandria database"}, "values": {"band_gap_eV": 0.0}, "ground_state": {"method": "r²SCAN", "program": "dft", "energy_above_hull_meV_per_atom": 22, "band_gap_eV": 0.0, "magnetic_order": "ferrimagnetic"}, "notes_on_the_results": {"notes": ["Neither spin has a gap at the Fermi level in HSE06."]}, "run_times": {"this_property": ["HSE06 single point with band energies (6 atoms, 300 k-points, bands at 13 k-points, spin-polarised): 49 s on 16 vCPUs (Intel Xeon).", "HSE06 single point (6 atoms, 300 k-points, spin-polarised): 39 s on 16 vCPUs (Intel Xeon).", "Together these used 23 vCPU-minutes."]}}